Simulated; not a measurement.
{"formula": "C15H16BrNO5", "space_group": "P-1", "property": "point defect", "of": {"defect": "H vacancy", "site_is_one_of": [["H", "2i", 0.023, 0.8398, 0.5841], ["H", "2i", 0.034, 0.7262, 0.4491], ["H", "2i", 0.0705, 0.2228, 0.284], ["H", "2i", 0.048, 0.3247, 0.9502], ["H", "2i", 0.1142, 0.8389, 0.2919], ["H", "2i", 0.1668, 0.4596, 0.1531], ["H", "2i", 0.2383, 0.8665, 0.5695], ["H", "2i", 0.2125, 0.1246, 0.7037], ["H", "2i", 0.2206, 0.9738, 0.8838], ["H", "2i", 0.281, 0.6605, 0.6496], ["H", "2i", 0.3145, 0.3677, 0.2514], ["H", "2i", 0.3698, 0.1977, 0.896], ["H", "2i", 0.3798, 0.1408, 0.1269], ["H", "2i", 0.3967, 0.3228, 0.649], ["H", "2i", 0.4569, 0.1375, 0.7787], ["H", "2i", 0.442, 0.608, 0.1589]]}, "method": {"name": "r²SCAN+rVV10 supercell at one k-point, searched from several starting structures in PBEsol, corrected for its size, and set against HSE06's band edges", "program": "VASP 6.6.1, with our DFT code for the band edges and the permittivity, and pydefect 0.10.1 for the correction"}, "notes": ["The remaining notes are on the crystal's structure and ground state.", "In a crystal of molecules, the gap in r²SCAN+rVV10 was typically 35 to 45% narrower than by G₀W₀ in our tests."], "caution": "Some of these results are doubtful; see the notes after them.", "values": {"stable_charges": null, "transition_levels": null, "formation_energy_with_fermi_level_at_valence_band_top_eV": null, "formation_energy_with_fermi_level_in_mid_gap_eV": null}, "structure": {"cell": {"a": 8.185, "b": 10.471, "c": 10.331, "alpha": 96.78, "beta": 114.97, "gamma": 104.92}, "sites": [["C", "2i", 0.0183, 0.282, 0.2055], ["C", "2i", 0.045, 0.7761, 0.0641], ["C", "2i", 0.0745, 0.8128, 0.9483], ["C", "2i", 0.1139, 0.7896, 0.5632], ["C", "2i", 0.1364, 0.8687, 0.2022], ["C", "2i", 0.1255, 0.6699, 0.7655], ["C", "2i", 0.1944, 0.4023, 0.236], ["C", "2i", 0.179, 0.7026, 0.6632], ["C", "2i", 0.2015, 0.5786, 0.8513], ["C", "2i", 0.197, 0.944, 0.9733], ["C", "2i", 0.256, 0.9984, 0.2231], ["C", "2i", 0.2882, 0.0383, 0.11], ["C", "2i", 0.3502, 0.5268, 0.8322], ["C", "2i", 0.3586, 0.1882, 0.786], ["C", "2i", 0.4129, 0.3276, 0.7598], ["H", "2i", 0.023, 0.8398, 0.5841], ["H", "2i", 0.034, 0.7262, 0.4491], ["H", "2i", 0.0705, 0.2228, 0.284], ["H", "2i", 0.048, 0.3247, 0.9502], ["H", "2i", 0.1142, 0.8389, 0.2919], ["H", "2i", 0.1668, 0.4596, 0.1531], ["H", "2i", 0.2383, 0.8665, 0.5695], ["H", "2i", 0.2125, 0.1246, 0.7037], ["H", "2i", 0.2206, 0.9738, 0.8838], ["H", "2i", 0.281, 0.6605, 0.6496], ["H", "2i", 0.3145, 0.3677, 0.2514], ["H", "2i", 0.3698, 0.1977, 0.896], ["H", "2i", 0.3798, 0.1408, 0.1269], ["H", "2i", 0.3967, 0.3228, 0.649], ["H", "2i", 0.4569, 0.1375, 0.7787], ["H", "2i", 0.442, 0.608, 0.1589], ["O", "2i", 0.1583, 0.5445, 0.945], ["O", "2i", 0.2514, 0.6166, 0.3738], ["O", "2i", 0.3048, 0.4616, 0.491], ["O", "2i", 0.2803, 0.3935, 0.7715], ["O", "2i", 0.5141, 0.6018, 0.8796], ["N", "2i", 0.2566, 0.5015, 0.3781], ["Br", "2i", 0.3798, 0.1268, 0.4112]], "relaxed_in": "r²SCAN+rVV10", "starting_structure": "a measured one from the Crystallography Open Database"}, "ground_state": {"method": "r²SCAN+rVV10", "program": "our DFT code", "energy_above_hull_meV_per_atom": 335, "magnetic_order": "none"}, "notes_on_the_results": {"notes": ["Charges from +3 to −1 were calculated, in a supercell of 152 atoms whose images lie 10.3 Å apart. There, at one mean-value k-point, away from Γ, VASP relaxed eleven defect structures with PBEsol, and then, with r²SCAN+rVV10, the best at each charge that the defect held. A relaxation stops, often at its first step in the second functional, once it is predicted to gain under 4 meV more in the first or 8 meV in the second, and that gain is counted. One that runs out of steps may have up to 50 meV left. The size correction (after Kumagai and Oba) uses a static permittivity of 2.8 to 3.4 by axis. Of the 16 sites that H has, only three were calculated.", "The band edges are HSE06's, by our DFT code, 3.5 eV apart. Aligned by the mean electrostatic potential, HSE06's valence-band top lies 0.43 eV below r²SCAN+rVV10's, and its conduction-band bottom 0.61 eV above r²SCAN+rVV10's, whose gap is 2.49 eV with the supercell's settings. Unless it is said below, a deep level stays put while those edges move, so its depth changes by that edge's shift.", "The defect's levels aren't settled, since at a charge of +3 the whole cell rearranged. Started from the same rearrangement, the perfect supercell gains nothing that matters in PBEsol, so the rearrangement is the defect's own, and reaches too far for this cell.", "The study goes on without counting those runs of the defect, so none of the numbers below is settled. That leaves no calculated state at a charge of +3, though one there may be stable. It may lie far lower, so any formation energy below may be far too high, and any charge beyond those that were calculated is a guess. As the Fermi level rises through the gap, the defect's charge goes from 0 to −1. (0/−1) lies 3.21 eV above the valence-band top and 0.33 eV below the conduction-band bottom.", "At a charge of 0, with one unpaired electron and 70% of the atoms' spin on one C, its nearest C (at first 1.08 Å away) moves about 0.05 Å outwards. At a charge of −1, its nearest C (at first 1.08 Å away) moves about 0.1 Å inwards.", "Formation energy, not settled: 2.31 eV with the Fermi level in mid-gap (2.31 eV at the valence-band top and 1.98 eV at the conduction-band bottom), with a chemical potential, counted from the element at 0 K, of −0.32 eV for H, in equilibrium with elemental C and solid CH₄ from the Materials Project. By these energies the crystal can't form from Br₂, H₂, N₂ and O₂ at 1000 K and 1 bar (−1.08 eV for Br, −0.71 eV for H, −1.03 eV for N and −1.10 eV for O), so, of the growths that its competing phases allow, the one that needs the least of those gases is taken, whether or not it is the best. These energies put the crystal 335 meV per atom above its competing phases of other formulas, so it is taken as level with them, which narrows the chemical potentials' range or fixes them.", "At a charge of −1 the defect can capture a hole from the valence-band top, which frees 3.21 eV. Its luminescence isn't settled, since its levels aren't, so these numbers are only for information. The atoms then move, by 3.3 amu^½ Å in mass-weighted distance, and give 0.55 eV to phonons, so the emission peaks at 2.66 eV. Of that relaxation, 0.08 eV is the correction for the cell's size, mostly for the ions' polarisation beyond it. The motion and its forces are only those within the cell. By the forces that set off that motion, the phonons' mean energy is 98 meV, and so the Huang–Rhys factor is 5.6. That makes the band 0.55 eV wide at half its height in the cold, and 0.56 eV at 300 K. The two states' parabolas cross 3.2 eV up, which is the classical barrier to capture without light. Any error in HSE06's gap passes into these energies.", "At a charge of +3 at least one starting structure didn't settle, or rearranged the whole cell, and is left out. It didn't settle on every site, so a lower one may have been missed. (0/−1) lies inside r²SCAN+rVV10's own conduction band, and is in the gap only if it really stays put while that edge moves to HSE06's.", "The remaining notes are on the crystal's structure and ground state.", "Its volume ends 9% smaller than in the measured structure from which it began. The calculation leaves out thermal and zero-point expansion."], "on_the_method": {"known_error": "This sort of defect wasn't checked systematically, but donors' levels deeper than 0.1 eV were 0.4 eV from measured ones on average, and anion vacancies' 0.6 eV; formation energies were 0.5 eV off for Schottky and Frenkel pairs, nearly all in halides, and a like calculation of neutral oxygen vacancies was 0.8 eV off."}}, "run_times": {"this_property": ["Our DFT code, r²SCAN single point, 2 runs (76 atoms): 12 s (12 k-points) and 37 s (60 k-points) on 16 vCPUs (Intel Xeon).", "Our DFT code, r²SCAN single point with band energies, 3 runs (76 atoms): from 16 s (36 k-points, bands at 4 k-points) to 54 s (12 k-points, bands at 70 k-points) on 16 vCPUs (Intel Xeon), summing to 1.7 min.", "Our DFT code, HSE06 single point with band energies (76 atoms, 12 k-points, bands at 1 k-point): 4.5 min on 32 vCPUs (Intel Xeon).", "Our DFT code, r²SCAN DFPT Γ-point phonons, permittivity and Born charges with their ground state (76 atoms, 24 k-points, further k-points of its own for the field's response): 7.0 min on 16 vCPUs (Intel Xeon).", "pydefect, finite-size charge corrections, 10 runs: 2 to 3 s each on 4 vCPUs, summing to 22 s.", "Its runs, timed or not, include those on the perfect crystal, and any on an element, but not those behind its hull of competing phases."]}}